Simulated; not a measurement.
{"formula": "Sr2YPaN4", "space_group": "P2/m", "property": "effective masses", "method": {"name": "r²SCAN without spin–orbit coupling or phonons, as the bare bands' conductivity masses, averaged over each edge's carriers at 300 K", "program": "The DFT code and BoltzTraP2 26.3.1", "known_error": "We have no test on f bands, whose masses depend strongly on the functional."}, "notes": ["A carrier's mass is the harmonic mean over directions.", "The distance to the next band is the least at one k-point, among the states within 0.1 eV of the edge.", "In reality an actinide's 5f bands are much changed by spin–orbit coupling and by correlation, which are left out, so the figures for any edge that is made of them are only a rough guide.", "Coordinates of k are in the reciprocal axes of the conventional cell.", "The remaining notes are on the crystal's structure and ground state.", "Few compounds of Pa have been made, so a missing competing phase is likelier than usual.", "The gap in r²SCAN is typically 20 to 30% too narrow, by our tests.", "With spin–orbit coupling a gap in r²SCAN is usually too narrow, so it needn't be nearer the real one than the gap without."], "caution": "Some of these results are doubtful; see the notes after them.", "values": {"electron_mass_mₑ": 0.49, "electron_masses_by_direction_mₑ": {"along [101]": 0.37, "along b": 0.39, "at 3° from [10−1]": 1.3}, "electron_density_of_states_mass_mₑ": 0.58, "effective_density_of_conduction_states_at_300_K_per_cm3": 1.1e+19, "conduction_bottom_at": "Γ", "distance_to_the_next_conduction_band_eV": 0.16, "hole_mass_mₑ": 0.9, "hole_masses_by_direction_mₑ": {"at 17° from a": 0.56, "along b": 1.1, "at 17° from the normal to the ab plane": 1.6}, "hole_density_of_states_mass_mₑ": 0.99, "effective_density_of_valence_states_at_300_K_per_cm3": 2.5e+19, "valence_top_at": "zone-boundary point k = (0.5, 0.5, −0.5)", "distance_to_the_next_valence_band_eV": 0.29}, "structure": {"cell": {"a": 6.136, "b": 3.611, "c": 6.331, "beta": 108.61}, "sites": [["Sr", "1a", 0, 0, 0], ["Sr", "1e", 0.5, 0.5, 0], ["Y", "1f", 0, 0.5, 0.5], ["Pa", "1g", 0.5, 0, 0.5], ["N", "2m", 0.2549, 0, 0.7048], ["N", "2n", 0.2746, 0.5, 0.2945]], "relaxed_in": "r²SCAN", "starting_structure": "a calculated one from the Alexandria database"}, "ground_state": {"method": "r²SCAN", "program": "dft", "energy_above_hull_meV_per_atom": 16, "magnetic_order": "none"}, "notes_on_the_results": {"notes": ["HSE06 puts the valence top at zone-boundary point k = (0.5, 0, −0.5), so the holes' masses may differ from these."]}, "run_times": {"this_property": ["r²SCAN single point with band energies (8 atoms, 80 k-points, bands at 113 k-points): 13 s on 4 vCPUs (Intel Xeon).", "r²SCAN single point with band energies, 4 runs (8 atoms, 80 k-points): from 3 s (bands at 320 k-points) to 8 s (bands at 296 k-points) on 16 vCPUs, summing to 22 s.", "BoltzTraP2, band interpolation and Boltzmann transport (8 atoms, 5 bands, 635 irreducible k-points): 8 s on 4 vCPUs (Intel Xeon).", "Together these used 7.3 vCPU-minutes."]}}